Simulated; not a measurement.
{"formula": "Sr3GeO", "space_group": "Pnma", "property": "point defect", "of": {"defect": "O on Ge's site"}, "method": {"name": "HSE06 supercell at one k-point, with the atoms held where r²SCAN+rVV10 left them after a search in PBEsol, and corrected for its size", "program": "VASP 6.6.1, with our DFT code for the band gap and the permittivities, and pydefect 0.10.1 for the correction", "known_error": "This sort of defect wasn't checked systematically, but donors' levels deeper than 0.1 eV were 0.3 eV from measured ones on average, and anion vacancies' 0.5 eV."}, "notes": ["Charges from +2 to 0 were calculated, in a supercell of 60 atoms whose images lie 10.1 Å apart. There, at one mean-value k-point, away from Γ, VASP relaxed nine defect structures with PBEsol, and then, with r²SCAN+rVV10, the best at each charge that the defect held. A relaxation stops, often at its first step in the second functional, once it is predicted to gain under 4 meV more in the first or 8 meV in the second, and that gain is counted. One that runs out of steps may have up to 50 meV left. The size correction (after Kumagai and Oba) uses a static permittivity of 25 to 28 by axis.", "Only the nearest neighbours are listed, so longer bonds may be left out."], "caution": "Some of these results are doubtful; see the notes after them.", "values": {"host_band_gap_eV": 0.73, "stable_charges": [1, 0], "further_charges_may_be_stable": true, "transition_levels": [{"charges": "+1/0", "above_valence_band_eV": 0.3, "below_conduction_band_eV": 0.43}]}, "structure": {"cell": {"a": 7.109, "b": 10.06, "c": 7.109}, "sites": [["Sr", "4c", 0.0073, 0.25, 0.0575], ["Sr", "8d", 0.2234, 0.0298, 0.7231], ["Ge", "4c", 0.4804, 0.25, -0.0045], ["O", "4a", 0, 0, 0]], "relaxed_in": "r²SCAN+rVV10", "starting_structure": "a measured one from the Crystallography Open Database"}, "ground_state": {"method": "r²SCAN+rVV10", "program": "our DFT code", "energy_above_hull_meV_per_atom": 0, "magnetic_order": "none"}, "notes_on_the_results": {"notes": ["VASP then ran HSE06 on three of the defect's structures and on the perfect cell, with the atoms held. Those are the states that were stable in r²SCAN or might become so, and the hybrid hasn't tested any other charge. The valence-band top is the perfect cell's highest level, moved by r²SCAN's step from its k-point to the true top, and the gap of 0.7 eV is HSE06's by our DFT code.", "As the Fermi level rises through the gap, the defect's charge goes from +1 to 0. (+1/0) lies 0.30 eV above the valence-band top and 0.43 eV below the conduction-band bottom. No negative state was found to be stable in the gap.", "Counting from the valence-band top, the study from r²SCAN+rVV10's energies, in the same gap, has (+1/0) at 0.32 eV.", "At a charge of +1, with one unpaired electron and 34% of the atoms' spin on one O and one Sr, it has 5 Sr at 2.41 to 2.59 Å, where Ge had 9 Sr at 3.18 to 3.77 Å (of which 5 Sr are now 4.23 to 5.08 Å away), and lies 1.7 Å off the site. At a charge of 0, it has 5 Sr at 2.36 to 2.53 Å, where Ge had 9 Sr at 3.18 to 3.77 Å (of which 5 Sr are now 4.21 to 5.11 Å away), and lies 1.8 Å off the site.", "No run was made at a negative charge, since the search stops where PBEsol shows no level of the defect's own for more electrons, so such a state isn't ruled out.", "The remaining notes are on the crystal's structure and ground state.", "At its size, the gap in r²SCAN+rVV10 is typically 20 to 40% too narrow, by our tests, and can be under half the real one."]}, "run_times": {"this_property": ["Our DFT code, r²SCAN single point, 2 runs (20 atoms): 15 s (24 k-points) and 24 s (72 k-points) on 4 vCPUs (AMD EPYC).", "Our DFT code, r²SCAN single point with band energies (20 atoms, 54 k-points, bands at 74 k-points): 22 s on 16 vCPUs (AMD EPYC).", "Our DFT code, r²SCAN single point with band energies, 2 runs (20 atoms): 18 s (32 k-points, bands at 4 k-points) and 21 s (54 k-points, bands at 5 k-points) on 4 vCPUs (AMD EPYC).", "Our DFT code, HSE06 single point (20 atoms, 32 k-points): 92 s on 32 vCPUs (AMD EPYC).", "Our DFT code, r²SCAN DFPT Γ-point phonons, permittivity and Born charges with their ground state (20 atoms, 72 k-points): 42 min on 16 vCPUs (AMD EPYC).", "Our DFT code, r²SCAN DFPT permittivity and Born charges with their ground state (20 atoms, 294 k-points, further k-points of its own for the field's response): 8.3 min on 16 vCPUs (AMD EPYC).", "pydefect, finite-size charge corrections, 8 runs: 2 to 3 s each on 4 vCPUs (AMD EPYC), summing to 21 s.", "Its runs, timed or not, include those on the perfect crystal, and the semilocal search for the defect's structures."]}}